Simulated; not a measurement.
{"formula": "C4H8BNaO4", "space_group": "C2/c", "property": "Seebeck coefficient against doping and temperature", "of": {"carriers": "holes"}, "method": {"name": "Boltzmann equation at a constant relaxation time, on r²SCAN's bands with spin–orbit coupling and without rVV10", "program": "The DFT code and BoltzTraP2 26.3.1", "known_error": "In our only tests with gaps over 1 eV in r²SCAN, on three oxides and TiCoSb, whose gaps reach 2.2 eV, it fell short of all 14 measured coefficients, typically by a third."}, "notes": ["BoltzTraP2 interpolated the bands from 169 k-points that symmetry leaves distinct, and misses further points near the edges by about 2 meV.", "Each mass is that of one parabolic band with as many holes and the same conductivity or Seebeck coefficient.", "While one sign of carrier conducts, the coefficient depends on how the relaxation time changes with energy, and not on its length. The second set of values has scattering in proportion to the density of states, which in doped crystals missed measurements by more, nearly always falling short, and sometimes had the wrong sign.", "The highest power factor is sought among the dopings of 10¹⁷ to 10²¹ per cm³ that give the coefficient the carriers' own sign, and leave the Fermi level within 0.5 eV of the gap.", "Doping only moves the Fermi level in the static crystal's bands, which is crude at 10²¹ per cm³. Phonon drag and polarons are left out, and whether the crystal can be so doped or so heated isn't calculated.", "The remaining notes are on the crystal's structure and ground state.", "The gap in r²SCAN+rVV10 is typically 20 to 30% too narrow, by our tests."], "caution": "Some of these results are doubtful; see the notes after them.", "values": {"net_doping_per_cm3": [1e+18, 1e+19, 1e+20, 1e+21], "seebeck_coefficient_microvolt_per_K": {"300 K": [677, 479, 283, 99], "600 K": [735, 536, 338, 138], "900 K": [758, 559, 360, 158]}, "seebeck_coefficient_with_scattering_by_density_of_states_microvolt_per_K": {"300 K": [634, 437, 245, 81], "600 K": [708, 510, 312, 116], "900 K": [737, 539, 340, 139]}, "seebeck_coefficient_by_axis_microvolt_per_K": {"best conducting": {"300 K": [682, 484, 287, 101], "600 K": [739, 540, 342, 142], "900 K": [761, 562, 364, 161]}, "second": {"300 K": [679, 480, 284, 97], "600 K": [730, 532, 333, 130], "900 K": [751, 552, 354, 149]}, "third": {"300 K": [619, 420, 224, 50], "600 K": [692, 493, 296, 111], "900 K": [741, 542, 345, 157]}}, "conductivity_over_relaxation_time_1e18_per_ohm_m_s": {"300 K": [0.0074, 0.074, 0.73, 6.6], "600 K": [0.0061, 0.061, 0.6, 5.4], "900 K": [0.0049, 0.049, 0.48, 4.3]}, "conductivity_over_relaxation_time_by_axis_1e18_per_ohm_m_s": {"best conducting": {"300 K": [0.015, 0.15, 1.5, 14], "600 K": [0.013, 0.13, 1.3, 12], "900 K": [0.011, 0.1, 1.0, 9.3]}, "second": {"300 K": [0.0057, 0.057, 0.56, 5.2], "600 K": [0.0047, 0.047, 0.46, 4.1], "900 K": [0.0036, 0.036, 0.36, 3.1]}, "third": {"300 K": [0.0013, 0.013, 0.12, 0.62], "600 K": [0.00071, 0.0071, 0.068, 0.48], "900 K": [0.00049, 0.0049, 0.048, 0.38]}}, "fermi_level_below_the_valence_band_top_eV": {"300 K": [-0.14, -0.08, -0.02, 0.07], "600 K": [-0.34, -0.22, -0.1, 0.05], "900 K": [-0.55, -0.37, -0.19, 0.01]}, "conductivity_mass_in_electron_masses": {"300 K": [3.8, 3.8, 3.9, 4.3], "600 K": [4.6, 4.6, 4.7, 5.2], "900 K": [5.8, 5.8, 5.9, 6.6]}, "seebeck_mass_in_electron_masses": {"300 K": [4.2, 4.2, 4.1, 3.5], "600 K": [3.2, 3.2, 3.2, 2.7], "900 K": [2.6, 2.6, 2.5, 2.2]}, "highest_power_factor_over_relaxation_time_1e10_W_per_m_K2_s": {"300 K": 8.1, "600 K": 11, "900 K": 11}, "doping_at_that_power_factor_per_cm3": {"300 K": 4e+20, "600 K": 6e+20, "900 K": 7e+20}, "seebeck_coefficient_at_that_power_factor_microvolt_per_K": {"300 K": 166, "600 K": 185, "900 K": 196}, "gap_of_these_bands_eV": 5.02}, "structure": {"cell": {"a": 7.892, "b": 14.244, "c": 5.694, "beta": 104.48}, "sites": [["Na", "4e", 0, 0.0821, 0.25], ["H", "8f", 0.1009, 0.4041, 0.9444], ["H", "8f", 0.1439, 0.3209, 0.4002], ["H", "8f", 0.1512, 0.4722, 0.215], ["H", "8f", 0.1975, 0.2621, 0.1554], ["B", "4e", 0, 0.8806, 0.25], ["C", "8f", 0.1964, 0.4145, 0.1186], ["C", "8f", 0.2254, 0.3247, 0.2712], ["O", "8f", 0.0954, 0.1719, 0.603], ["O", "8f", 0.1366, 0.0633, 0.9192]], "relaxed_in": "r²SCAN+rVV10", "starting_structure": "a measured one from the Crystallography Open Database"}, "ground_state": {"method": "r²SCAN+rVV10", "program": "dft", "energy_above_hull_meV_per_atom": 188, "magnetic_order": "none"}, "notes_on_the_results": {"notes": ["The bands have a gap of 5.02 eV, against a gap of 5.02 eV without spin–orbit coupling. Without spin–orbit coupling the ground state has a narrower gap, of 4.90 eV, but these bands' own was kept.", "Within 0.3 eV of their top, the valence bands have maxima at Γ (one valley) and at the zone-boundary point k = (0, 0, 0.5) (one valley, 0.28 eV lower). Here k is in the reciprocal axes of the conventional cell. Valleys with a barrier of under 15 meV between them count as one.", "The values without an axis are for grains of all orientations side by side. In so low a symmetry the axes are the conductivity's principal ones, which are found anew at each doping and temperature. It can conduct under 5% as well along the third as it does at best, so the coefficient there is of little use."]}, "run_times": {"this_property": ["r²SCAN single point (36 atoms, 36 k-points): 12 s on 4 vCPUs (AMD EPYC).", "r²SCAN single point (36 atoms, 135 k-points): 8 s on 16 vCPUs (AMD EPYC).", "r²SCAN single point with band energies (36 atoms, 36 k-points, bands at 72 k-points): 9 s on 16 vCPUs (AMD EPYC).", "r²SCAN single point with band energies (36 atoms, 36 k-points, bands at 5 k-points): 13 s on 4 vCPUs (AMD EPYC).", "r²SCAN+SOC single point with band energies, 3 runs (36 atoms, 36 k-points): from 6 s (bands at 5 k-points) to 75 s (bands at 142 k-points) on 16 vCPUs, summing to 92 s.", "BoltzTraP2, band interpolation and Boltzmann transport (36 atoms, 9 bands, 169 irreducible k-points): 5 s on 4 vCPUs (Intel Xeon).", "BoltzTraP2, band interpolation and search for valleys (36 atoms, 9 bands, 169 irreducible k-points): 3 s on 4 vCPUs (Intel Xeon).", "Together these used 31 vCPU-minutes."]}}